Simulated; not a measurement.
{"formula": "Ga2Se3", "space_group": "I4_1md", "property": "large polarons", "method": {"name": "r²SCAN+rVV10, by Fröhlich's model and Feynman's solution of it, from the band masses, the Born charges and the vibrations at Γ, with the response to a field in r²SCAN", "program": "dft", "known_error": "In our tests on six simple semiconductors and halides, the electrons' coupling lay within 20% of the value that follows from measurements in five (listed by Devreese, arXiv:cond-mat/0004497) and was half of it in CuCl (whose measured phonon we took from memory), and holes, edges of d or f bands and compounds of Pb, Bi or Po weren't tested."}, "notes": ["Spin–orbit coupling is left out. Where an edge is made of the levels of Se, other than s levels, it can change that carrier's mass severalfold, and the other values change with the mass.", "Masses are in electron masses, at the polar phonons' energy from each band edge, and α is the Fröhlich coupling. The model leaves out short-range forces, which can trap a carrier whatever its α.", "Here k is in the reciprocal vectors of the cell that is given.", "The remaining notes are on the crystal's structure and ground state.", "The gap in r²SCAN+rVV10 is typically 20 to 30% too narrow, by our tests."], "caution": "Some of these results are doubtful; see the notes after them.", "structure": {"cell": {"a": 7.072, "c": 10.95}, "sites": [["Ga", "8b", 0, 0.2328, 0], ["Se", "4a", 0, 0, 0.6212], ["Se", "8b", 0, 0.2454, 0.22]], "relaxed_in": "r²SCAN+rVV10", "starting_structure": "a calculated one from the Open Quantum Materials Database"}, "values": {"electron_frohlich_coupling": null, "electron_polaron_binding_meV": null, "electron_polaron_mass_m_e": null, "hole_frohlich_coupling": 1.11, "hole_polaron_binding_meV": 31, "hole_polaron_mass_m_e": 1.0, "mean_longitudinal_polar_phonon_meV": 27}, "ground_state": {"method": "r²SCAN+rVV10", "program": "dft", "energy_above_hull_meV_per_atom": 27, "magnetic_order": "none"}, "notes_on_the_results": {"notes": ["ε∞ is 5.59 and ε₀ is 8.11, and 1/ε∞ − 1/ε₀, as a mean over directions, is 0.0554. The longitudinal polar modes that screen most lie between 16 and 38 meV.", "Electrons, at the zone-boundary point k = (0.5, 0, 0.5): the conductivity mass is 0.44, and α uses ⟨√m⟩² = 0.45. Summed over the polar modes, α is 0.85, and with a mean phonon of 27 meV the length √(ħ/2mω) is 17.7 Å. The polaron is bound by 23.3 meV, and its mass is 0.52. None of these numbers for the electrons counts as a value, since in r²SCAN+rVV10 another valley at Γ, or a flat stretch of the band, lies within 0.05 eV of their edge, and the model leaves that out.", "Holes, at Γ: the conductivity mass is 0.81, and α uses ⟨√m⟩² = 0.78, over 2 bands. Summed over the polar modes, α is 1.11, and with a mean phonon of 27 meV the length √(ħ/2mω) is 13.4 Å. The polaron is bound by 30.8 meV, and its mass is 1.0. With the band's anisotropy, the coupling is taken to add to the polaron's mass as α = 1.29 would in a round band. By direction and band, the masses run from about 0.18 to 2.1 or more, so one mass stands for them only roughly.", "The remaining notes are on the crystal's structure and ground state.", "The crystal lies 27 meV per atom above another structure of this formula, a measured one (COD 2020137) in space group Cc."]}, "run_times": {"this_property": ["r²SCAN+rVV10 finite-difference Γ-point phonons with their ground state (10 atoms, 75 k-points): 52 s on 16 vCPUs (AMD EPYC).", "r²SCAN DFPT permittivity and Born charges with their ground state (10 atoms, 75 k-points, further k-points of its own for the field's response): 41 s on 16 vCPUs (AMD EPYC).", "r²SCAN+rVV10 single point with band energies, 2 runs (10 atoms, 75 k-points): 8 s (bands at 49 k-points) and 14 s (bands at 105 k-points) on 16 vCPUs (AMD EPYC).", "r²SCAN+rVV10 single point with band energies, 5 runs (10 atoms, 75 k-points): from 12 s (bands at 4 k-points) to 18 s (bands at 3 k-points) on 4 vCPUs (AMD EPYC), summing to 74 s.", "Together these used 36 vCPU-minutes."]}}